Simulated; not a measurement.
{"formula": "VCoCuGa", "space_group": "F-43m", "property": "band gap", "method": {"name": "HSE06, without phonons or spin–orbit coupling", "program": "dft", "known_error": "In our tests HSE06 closed several narrow gaps, of up to 0.3 eV, and an optical one of 0.75 eV. A zero can also be false where the real crystal has a lower symmetry."}, "notes": ["The remaining notes are on the crystal's structure and ground state.", "r²SCAN puts the magnetic metals Cr, Fe and Co too low in energy beside many of their compounds, so one that has been made can seem unstable, most of all where that element is among its competing phases.", "r²SCAN can choose the wrong magnetic order, or give one to a crystal that really has none."], "caution": "Some of these results are doubtful; see the notes after them.", "structure": {"cell": {"a": 5.779}, "sites": [["V", "4a", 0, 0, 0], ["Co", "4c", 0.25, 0.25, 0.25], ["Cu", "4d", 0.75, 0.75, 0.75], ["Ga", "4b", 0.5, 0.5, 0.5]], "relaxed_in": "r²SCAN", "starting_structure": "a calculated one from the Alexandria database"}, "values": {"band_gap_eV": 0.0}, "ground_state": {"method": "r²SCAN", "program": "dft", "energy_above_hull_meV_per_atom": 125, "band_gap_eV": 0.12, "magnetic_order": "antiferromagnetic"}, "notes_on_the_results": {"notes": ["The moments change markedly in HSE06: one on V is 1.92 μB, against 0.04 μB in r²SCAN.", "The remaining notes are on the crystal's structure and ground state.", "In its magnetic order, a distortion strains the crystal by up to 0.2% and shifts atoms by up to 0.01 Å, which is averaged out in the structure that is given.", "Calculated moments can open a gap as narrow as this crystal's in one that is really a metal, as r²SCAN's do in TaSe₂, though a real gap may also be wider."]}, "run_times": {"this_property": ["HSE06 single point with band energies (8 atoms, 108 k-points, bands at 5 k-points, spin-polarised): 12 min on 16 vCPUs (Intel Xeon).", "HSE06 single point (8 atoms, 108 k-points, spin-polarised): 7.7 min on 16 vCPUs (Intel Xeon).", "Together these used 5.3 vCPU-hours."]}}